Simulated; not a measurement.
{"formula": "KCdTiCl6", "space_group": "C2/c", "property": "effective masses", "method": {"name": "r²SCAN+U+rVV10 without spin–orbit coupling or phonons, as the bare bands' conductivity masses, averaged over each edge's carriers at 300 K", "program": "The DFT code and BoltzTraP2 26.3.1"}, "notes": ["A carrier's mass is the harmonic mean over directions.", "The distance to the next band is the least at one k-point, among the states within 0.1 eV of the edge.", "The masses are averaged over magnetic domains.", "The moments are held in their order, which a real crystal may have lost at 300 K. Another order, even of nearly the same energy, can halve or double a heavy mass.", "Values are capped at 50 mₑ. A heavier mass is only rough, and the interpolation's noise can make it far too light.", "These masses can depend strongly on the U, and with the same U two codes differed by a quarter in one of our tests. Real carriers in such a crystal may hop as small polarons, which are left out.", "The remaining notes are on the crystal's structure and ground state.", "In our tests on five chlorides and bromides, the gap in r²SCAN with a U was up to 1.5 eV too narrow.", "r²SCAN+U+rVV10 can choose the wrong magnetic order, or give one to a crystal that really has none.", "A U can give moments to a compound with one d electron that really has none, as it does the metal SrVO₃, and VO₂, whose ions really pair.", "With a U, an order of the d orbitals can distort a crystal far more than it really does."], "caution": "Some of these results are doubtful; see the notes after them.", "structure": {"cell": {"a": 6.649, "b": 11.421, "c": 13.093, "beta": 90.42}, "sites": [["K", "4a", 0, 0, 0], ["Cd", "4e", 0, 0.3279, 0.25], ["Ti", "4e", 0, 0.6657, 0.25], ["Cl", "8f", 0.1297, 0.4921, 0.8578], ["Cl", "8f", 0.1693, 0.1917, 0.8584], ["Cl", "8f", 0.204, 0.1804, 0.361]], "relaxed_in": "r²SCAN+U+rVV10 (U = 1.4 eV on Ti)", "starting_structure": "a calculated one from the Alexandria database"}, "values": {"electron_mass_mₑ": "over 50", "electron_masses_by_direction_mₑ": {"along b": "over 50", "at 12° from the normal to the bc plane": "over 50", "at 12° from c": "over 50"}, "electron_density_of_states_mass_mₑ": 21, "effective_density_of_conduction_states_at_300_K_per_cm3": 2.4e+21, "distance_to_the_next_conduction_band_of_its_spin_eV": 0.0, "hole_mass_mₑ": "over 50", "hole_masses_by_direction_mₑ": {"along [10−1]": "over 50", "along b": "over 50", "at 27° from the normal to the bc plane": "over 50"}, "hole_density_of_states_mass_mₑ": 18, "effective_density_of_valence_states_at_300_K_per_cm3": 1.9e+21, "distance_to_the_next_valence_band_of_its_spin_eV": 0.0}, "ground_state": {"method": "r²SCAN+U+rVV10", "program": "dft", "energy_above_hull_meV_per_atom": 16, "magnetic_order": "antiferromagnetic", "kind_of_order_is_decided_in_this_method": false}, "notes_on_the_results": {"notes": ["Electrons: 72 mₑ along b, 170 at 12° from the normal to the bc plane and 320 at 12° from c, with a harmonic mean of 130. Their density-of-states mass, with all bands and valleys, is 20.7 mₑ. At the edge's own wavevector, the next band of its spin lies 0.01 eV higher. Among the states within 0.1 eV of the edge, that vertical distance falls to zero.", "Holes: 58 mₑ along [10−1], 120 along b and 140 at 27° from the normal to the bc plane, with a harmonic mean of 90. Their density-of-states mass, with all bands and valleys, is 17.7 mₑ. At the edge's own wavevector, the next band of its spin lies 0.03 eV lower. Among the states within 0.1 eV of the edge, that vertical distance falls to zero.", "The magnetic cell is twice as large as the crystal's primitive cell. That folds the bands, so the next band can be the same one, brought from another wavevector.", "The interpolation failed our checks on a uniform k-mesh of 60 points, so these masses are from one of 168, with any finer points near the band edges.", "The remaining notes are on the crystal's structure and ground state.", "The crystal's relaxation began in space group P-31c with 18 atoms in the primitive cell, and didn't keep that symmetry.", "The magnetic order is undecided, since the lowest states are too close to rank with confidence.", "The gap depends on the order: in r²SCAN+U+rVV10 and on the same k-points, another state, with a net moment of 1.0 μB per formula unit, has a gap that is 0.13 eV narrower."], "on_the_method": {"known_error": "We have no test on magnets or on bands as narrow as its electrons' and holes', whose masses depend strongly on the functional and the U, and whose real carriers often hop as small polarons."}}, "run_times": {"this_property": ["r²SCAN+U+rVV10 single point with band energies, 14 runs (36 atoms, 54 k-points, spin-polarised): from 80 s (bands at 1 k-point) to 6.5 min (bands at 160 k-points) on 16 vCPUs, summing to 42 min.", "BoltzTraP2, band interpolation and Boltzmann transport, 2 runs (36 atoms, 12 bands): 3 s (45 irreducible k-points) and 3 s (224 irreducible k-points) on 4 vCPUs (AMD EPYC).", "Together these used 11 vCPU-hours."]}}